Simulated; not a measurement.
{"formula": "Pd12Cu6In", "space_group": "R-3", "property": "Bader charges", "method": {"name": "r²SCAN, with Bader's analysis of the density", "program": "our DFT code", "known_error": "In our tests on over 100 crystals, our DFT code's and VASP's mean charges of an element differed by 0.01 e in the median, and by about 0.3 e at most, in perchlorates, where our DFT code's match a calculation with all the electrons."}, "notes": ["A Bader charge is not an oxidation state: in a salt it's usually smaller, and in an alloy it also counts how the atoms share the space.", "Our own script averages the atoms' charges, and gives any maximum of the density on a bond between two like atoms of a non-metal or metalloid to those atoms.", "Electrons between the atoms, as in an electride, count as an atom's unless the density has a maximum there."], "structure": {"cell": {"a": 11.832, "c": 6.665}, "sites": [["Pd", "18f", 0.0123, 0.1422, 0.6621], ["Pd", "18f", 0.0646, 0.5594, 0.6718], ["Cu", "18f", 0.0336, 0.2801, 0.3288], ["In", "3a", 0, 0, 0]], "relaxed_in": "r²SCAN", "starting_structure": "a calculated one from the Alexandria database"}, "values": {"mean_charges_e": {"Pd": -0.2, "Cu": 0.25, "In": 0.88}, "mean_basin_volumes_Å3": {"Pd": 15.6, "Cu": 11.5, "In": 13.8}}, "ground_state": {"method": "r²SCAN", "program": "our DFT code", "energy_above_hull_meV_per_atom": 31, "magnetic_order": "none"}, "run_times": {"this_property": ["Our DFT code, r²SCAN single point with Bader charges (19 atoms, 392 k-points): 41 s on 16 vCPUs (Intel Xeon)."]}}